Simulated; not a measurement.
{"formula": "TaSe2", "space_group": "P6_3/mmc", "property": "a calculation that gave no result", "of": {"calculation": "a search for hops in a learned potential", "settings": {"ion": "Se", "by": "interstitial"}}, "method": {"name": "a search for hops in a learned potential, for the crystal as relaxed in r²SCAN+rVV10", "program": "UPET 0.3.1, and the DFT code"}, "notes": ["The remaining notes are on the crystal's structure and ground state.", "The ground state's band edges weren't searched for again with spin–orbit coupling, so its gap with that may be too wide. The ground state's two gaps alone don't show whether spin–orbit coupling has inverted the bands.", "The magnetic orders were compared without spin–orbit coupling, which is strong on Ta, and can change which is lowest.", "r²SCAN+rVV10 can choose the wrong magnetic order, or give one to a crystal that really has none."], "caution": "The crystal's structure or ground state is in some doubt; see the notes after the results.", "structure": {"cell": {"a": 3.453, "c": 12.928}, "sites": [["Ta", "2b", 0, 0, 0.25], ["Se", "4f", "1/3", "2/3", 0.1211]], "relaxed_in": "r²SCAN+rVV10", "starting_structure": "a measured one from the Crystallography Open Database"}, "ground_state": {"method": "r²SCAN+rVV10", "program": "dft", "energy_above_hull_meV_per_atom": 0, "magnetic_order": "antiferromagnetic"}, "notes_on_the_results": {"notes": ["No barrier is given for interstitial Se, since the search in the learned potential failed to reach the saddle of a hop that may decide the barrier. So DFT had no sound path to calculate. The search ran in the learned potential PET-OMat, in a supercell of 96 atoms that repeats every 12.9 Å, with the crystal's lattice held. The interstitial and its saddles were then relaxed again in a cell of 288 atoms (18.9 Å), whose energies are given. The potential has no notion of charge. The interstitial is at (0.00, 0.00, 0.04), with 1 Ta at 2.71 Å and 6 Se at 2.55 to 2.97 Å. Energies are counted from the interstitial's lowest form. The lowest hops are one of 1.05 Å along c, with its saddle at 0.10 eV; one in which 2 atoms move together, by 2.25 and 2.25 Å, at 0.42 eV; one in which 2 atoms move together, by 2.89 and 2.89 Å, at 0.42 eV; one of 3.60 Å, at 0.53 eV; one of 3.45 Å along a, at 0.53 eV. Of 21 candidate hops, 6 were followed to a saddle, and 1 of those proved to be several hops in a row. As the potential relaxes them, without DFT, the hops that it followed to a saddle cross the crystal in the ab plane at 0.42 eV, which is at best an upper limit. That figure doesn't count as a value. Halfway along, and roughly relaxed by the potential in the smaller cell, one hop whose saddle wasn't reached lies at 0.30 eV. The search broke down there, so that is no result. Its band had its highest image at 16.62 eV when given up, which is no result either. Every barrier, place, length and energy here, but the perfect crystal's, comes from structures that the learned potential relaxed and DFT didn't. Fixed settings of the search for hops, unless a run says otherwise: BFGS relaxes the defect's forms to 0.015 eV/Å or for 150 steps, whichever comes first. Each hop is first relaxed halfway along, in up to 5 of the roomiest ways past the atoms in between. Only hops that may bear on a barrier, and a few more, get a band, by one of those ways. Another way gets one only if its middle lies below that band's top, so a lower way can be missed. A band starts with 5 to 9 images between its ends, and has springs of 1 eV/Å² and the improved tangent. FIRE moves it to 0.3 eV/Å or for 25 steps, and then, with its top image climbing and looser limits for the others, to 0.04 eV/Å or for 80 steps. A band that passes a resting place is split there. A top image that hasn't settled is then moved on its own, by BFGS. A hop is given up if its ends relax to other places, if over 0.12 eV/Å is left on its top image, or if an atom jumps over 2.2 Å between images. In a larger cell BFGS relaxes each form and saddle to 0.01 eV/Å or for 110 steps, with a saddle kept from moving along its band. Any band still running 120 minutes into the search is stopped, and so is any relaxation at 180 minutes. Within one search, any second potential only recalculates the energies, with no atom moved, and its figures aren't given here.", "The remaining notes are on the crystal's structure and ground state.", "Calculated moments can open a gap as narrow as this crystal's in one that is really a metal, as r²SCAN's do in TaSe₂, though a real gap may also be wider."]}, "run_times": {"this_calculation": ["The learned potential PET-OMat, relaxations and nudged elastic bands for an interstitial's hops, then single points of the smaller cell in MACE-MPA-0 (97 atoms, at least 6 paths, minima and saddles relaxed again with 289 atoms): 19 min on 16 vCPUs (AMD EPYC)."]}}